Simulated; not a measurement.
{"formula": "Rb5KBr6", "space_group": "C2/m", "property": "electric field gradients and quadrupole couplings", "method": {"name": "r²SCAN+rVV10", "program": "dft", "known_error": "In our tests on 74 crystals, 83 quadrupole couplings of various elements lay typically 10% from the measured ones, and within 25% four times in five, though small ones can be far off."}, "notes": ["The gradients are for atoms at rest. Vzz is the tensor's principal value of largest size. A coupling is the size of eQVzz/h, for the isotope's tabulated quadrupole moment Q (Stone, IAEA, INDC(NDS)-0833, 2021). A site's number counts its element's sites in the structure's order.", "The remaining notes are on the crystal's structure and ground state.", "The gap of a halide in r²SCAN+rVV10 is typically 25 to 35% too narrow, by our tests."], "structure": {"cell": {"a": 8.326, "b": 14.419, "c": 8.324, "beta": 109.49}, "sites": [["Rb", "2a", 0, 0, 0], ["Rb", "4g", 0, 0.3314, 0], ["Rb", "4h", 0, 0.1662, 0.5], ["K", "2d", 0, 0.5, 0.5], ["Br", "4i", 0.2566, 0, 0.7465], ["Br", "8j", 0.2445, 0.3371, 0.7452]], "relaxed_in": "r²SCAN+rVV10", "starting_structure": "a calculated one from the Alexandria database"}, "values": {"sites": {"Rb1": {"Vzz_1e21_V_per_m2": -0.98, "asymmetry": 0.8, "isotope": "87Rb", "quadrupole_coupling_size_MHz": 3.17, "highest_NQR_line_MHz": 1.75}, "Rb2": {"Vzz_1e21_V_per_m2": -0.56, "asymmetry": 0.45, "isotope": "87Rb", "quadrupole_coupling_size_MHz": 1.81, "highest_NQR_line_MHz": 0.937}, "Rb3": {"Vzz_1e21_V_per_m2": 0.48, "asymmetry": 0.05, "isotope": "87Rb", "quadrupole_coupling_size_MHz": 1.55, "highest_NQR_line_MHz": 0.775}, "K": {"Vzz_1e21_V_per_m2": -0.038, "asymmetry": 0.39, "isotope": "39K", "quadrupole_coupling_size_MHz": 0.056, "highest_NQR_line_MHz": 0.029}, "Br1": {"Vzz_1e21_V_per_m2": 0.9, "asymmetry": 0.57, "Vzz_axis": "along its bonds to K and Rb", "isotope": "79Br", "quadrupole_coupling_size_MHz": 6.74, "highest_NQR_line_MHz": 3.55}, "Br2": {"Vzz_1e21_V_per_m2": 0.9, "asymmetry": 0.34, "Vzz_axis": "along its bonds to K and Rb", "isotope": "79Br", "quadrupole_coupling_size_MHz": 6.72, "highest_NQR_line_MHz": 3.42}}}, "ground_state": {"method": "r²SCAN+rVV10", "program": "dft", "energy_above_hull_meV_per_atom": 5, "magnetic_order": "none"}, "notes_on_the_results": {"notes": ["By Löwdin's projections, Br1's p orbital along the axis of Vzz holds 1.93 electrons, and the two across it 1.93 each on average; Br2's p orbital along the axis of Vzz holds 1.93 electrons, and the two across it 1.93 each on average. These counts move charge from anions to cations, so they compare only between sites with like neighbours, and to about 0.03 electron. In our tests an imbalance of under 0.2 electron followed the gradient poorly."]}, "run_times": {"this_property": ["r²SCAN+rVV10 single point with electric field gradients (12 atoms, 100 k-points): 10 s on 16 vCPUs (AMD EPYC).", "r²SCAN+rVV10 single point (12 atoms, 100 k-points): 12 s on 16 vCPUs (AMD EPYC).", "Together these used 5.9 vCPU-minutes."]}}